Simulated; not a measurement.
{"formula": "Y3RhSi3", "space_group": "C2/m", "property": "surface energy and work function", "of": {"face": "(2 0 -1)", "termination": "Y, with YSi at 0.26 Å beneath it as cut"}, "method": {"name": "r²SCAN on a slab", "program": "dft", "known_error": "In our r²SCAN tests, work functions were 0.2 eV too low on average and up to 0.7 (37 faces of 16 crystals), and five elements' mean surface energies within 21% of measurement; compounds' are untested."}, "notes": ["The surface stress is rough: in our test on one face of a metal, it went from 0.8 to 1.9 N/m with the mesh and the thickness.", "The cut breaks 16.8 Y–Y (3.57 to 3.68 Å), 14.9 Y–Si (3.00 to 3.18 Å), 3.7 Y–Rh (3.15 Å) and 1.9 Si–Si (2.61 Å) bonds per nm², for the two new faces together.", "The slab is bare and stoichiometric. A learned potential (PET-OMat) chose its cut and starting positions, from which r²SCAN relaxed it. A reconstruction may have been missed, and no other thickness was tried."], "caution": "The crystal's structure or ground state is in some doubt; see the notes after the results.", "values": {"surface_energy_J_per_m2": 1.09, "work_function_eV": 2.64, "tensile_surface_stress_averaged_over_directions_N_per_m": 1.5, "outer_atoms_move_out_from_slab_middle_A": {"Y": -0.06}}, "structure": {"cell": {"a": 10.578, "b": 4.227, "c": 13.568, "beta": 110.87}, "sites": [["Y", "4i", 0.0228, 0, 0.376], ["Y", "4i", 0.1019, 0, 0.921], ["Y", "4i", 0.2433, 0, 0.2277], ["Rh", "4i", 0.2528, 0, 0.5834], ["Si", "4i", 0.3681, 0, 0.4562], ["Si", "4i", 0.3865, 0, 0.9243], ["Si", "4i", 0.4518, 0, 0.7628]], "relaxed_in": "r²SCAN", "starting_structure": "a calculated one from the Materials Project", "slab": {"atoms": 28, "thickness_A": 10.6, "surface_cell": {"a": 4.23, "b": 12.86, "gamma": 80.5}}}, "ground_state": {"method": "r²SCAN", "program": "dft", "energy_above_hull_meV_per_atom": 0, "magnetic_order": "none"}, "notes_on_the_results": {"notes": ["The remaining notes are on the crystal's structure and ground state.", "Learned potentials relaxed some other structures of this formula and put them higher, and DFT didn't calculate them, so one may still be lower."]}, "run_times": {"this_property": ["The learned potential PET-OMat, first guess at the structure, which DFT may not use (14 atoms): 12 s on 4 vCPUs (AMD EPYC).", "The learned potential PET-OMat, screening and relaxations of candidate slabs, 3 runs (at most 112 atoms): from 32 s (1 face) to 4.9 min (16 faces) on 16 vCPUs (AMD EPYC), summing to 6.0 min.", "r²SCAN relaxation in a fixed cell, 4 runs (cell with vacuum): from 19 s (14 atoms, 81 k-points, 5 steps) to 2.6 min (70 atoms, 12 k-points, 7 steps) on 16 vCPUs (AMD EPYC), summing to 4.1 min.", "r²SCAN single point, 7 runs: from 25 s (14 atoms, 169 k-points, cell with vacuum) to 97 s (70 atoms, 24 k-points, cell with vacuum) on 16 vCPUs (AMD EPYC), summing to 5.7 min.", "Together these used 4.2 vCPU-hours.", "These runs were for 4 cuts of its faces together."]}}